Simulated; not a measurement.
{"formula": "Ti2Pd2Pt", "space_group": "Cmcm", "property": "plasma frequency and Fermi velocity", "method": {"name": "r²SCAN", "program": "The DFT code and BoltzTraP2 26.3.1", "known_error": "In our tests on 28 metals, its plasma frequencies missed the measured ones by 13% in the median and were mostly too high, most of all in the magnets Fe and FeSn, at 1.7 and 2.6 times the measured."}, "notes": ["BoltzTraP2 interpolated the bands from 4060 irreducible k-points. The sums over the Fermi surface are at 300 K, without spin–orbit coupling. The plasma frequency is Drude's, unscreened. All electrons are taken to have one mean free path λ, which isn't calculated. Correlations that make electrons heavier are left out."], "values": {"plasma_frequency_eV": 2.89, "rms_fermi_velocity_1e5_m_per_s": 2.87, "resistivity_times_mean_free_path_1e-16_ohm_m2": 18.5, "lowest_plasma_frequency_eV": 2.34, "highest_plasma_frequency_eV": 3.17, "resistivity_times_mean_free_path_along_best_axis_1e-16_ohm_m2": 15.4, "resistivity_times_mean_free_path_along_worst_axis_1e-16_ohm_m2": 29.7}, "structure": {"cell": {"a": 14.222, "b": 4.721, "c": 4.577}, "sites": [["Ti", "8g", 0.1066, 0.2249, 0.25], ["Pd", "8g", 0.1958, 0.7124, 0.25], ["Pt", "4c", 0, 0.6965, 0.25]], "relaxed_in": "r²SCAN", "starting_structure": "a calculated one, made by putting other elements into a structure from the Materials Project or the Crystallography Open Database and relaxing it with the learned potential PET-OMat"}, "ground_state": {"method": "r²SCAN", "program": "dft", "energy_above_hull_meV_per_atom": 2, "magnetic_order": "none"}, "notes_on_the_results": {"notes": ["The plasma frequency is 3.17 eV along c, 3.09 along b and 2.34 along a, with a root mean square of 2.89. On their own k-mesh, these sums have 0.60 states per eV and atom at the Fermi level.", "The resistivity times λ is 15.4 × 10⁻¹⁶ Ω m² along c, 15.7 along b and 29.7 along a, with a harmonic mean of 18.5."]}, "run_times": {"this_property": ["r²SCAN single point with band energies, 13 runs (10 atoms, 288 k-points): from 7 s (bands at 99 k-points) to 27 s (bands at 1,015 k-points) on 16 vCPUs (AMD EPYC), summing to 4.2 min.", "BoltzTraP2, band interpolation and Boltzmann transport, 4 runs (10 atoms, 8 bands): from 3 s (99 irreducible k-points) to 12 s (1,515 irreducible k-points) on 4 vCPUs, summing to 22 s.", "BoltzTraP2, band interpolation and Boltzmann transport (10 atoms, 8 bands, 4,060 irreducible k-points): 52 s on 32 vCPUs (AMD EPYC).", "Together these used 97 vCPU-minutes."]}}